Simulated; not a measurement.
{"formula": "ZrFe", "space_group": "Pm-3m", "property": "magnetic ordering temperature, exchange couplings and magnons", "method": {"name": "r²SCAN linear response, with a classical Monte Carlo", "program": "The DFT code and UppASD 6.0.2"}, "notes": ["The spins are turned slightly, with all the electrons free to relax, and the energy is mapped on E = −Σ J e·e over pairs of unit vectors, so a positive J favours parallel spins.", "The Curie–Weiss temperature is much rougher than an ordering temperature, and can have the wrong sign where couplings compete.", "A coupling's neighbours are the number of such pairs that an atom of its first site has, on average.", "The remaining notes are on the crystal's structure and ground state.", "r²SCAN puts the magnetic metals Cr, Fe and Co too low in energy beside many of their compounds, so one that has been made can seem unstable, most of all where that element is among its competing phases.", "r²SCAN can give a metal moments that are too large, or that the real one lacks, and can choose the wrong order."], "caution": "Some of these results are doubtful; see the notes after them.", "structure": {"cell": {"a": 3.185}, "sites": [["Zr", "1a", 0, 0, 0], ["Fe", "1b", 0.5, 0.5, 0.5]], "relaxed_in": "r²SCAN", "starting_structure": "a calculated one from the Open Quantum Materials Database"}, "values": {"neel_temperature_K": 359, "mean_field_temperature_K": 529, "curie_weiss_temperature_K": 407, "model_keeps_the_order": true, "magnon_bandwidth_meV": 416, "fastest_magnon_speed_km_per_s": 65, "slowest_magnon_speed_km_per_s": 38, "mean_spins_by_hirshfeld_partitioning_μB": {"Fe": 1.39}, "chief_couplings": [{"pair": "Fe–Fe", "distance_Å": 3.19, "neighbours": 4, "spins": "parallel", "J_meV": 26.9}, {"pair": "Fe–Fe", "distance_Å": 3.19, "neighbours": 2, "spins": "opposed", "J_meV": 13.3}, {"pair": "Fe–Fe", "distance_Å": 4.5, "neighbours": 8, "spins": "opposed", "J_meV": -2.8}, {"pair": "Fe–Fe", "distance_Å": 4.5, "neighbours": 4, "spins": "parallel", "J_meV": -1.3}, {"pair": "Fe–Fe", "distance_Å": 5.52, "neighbours": 8, "spins": "opposed", "J_meV": -5.1}, {"pair": "Fe–Fe", "distance_Å": 6.37, "neighbours": 4, "spins": "parallel", "J_meV": 9.2}, {"pair": "Fe–Fe", "distance_Å": 6.37, "neighbours": 2, "spins": "parallel", "J_meV": 4.3}]}, "ground_state": {"method": "r²SCAN", "program": "dft", "energy_above_hull_meV_per_atom": 119, "magnetic_order": "antiferromagnetic"}, "notes_on_the_results": {"notes": ["In this calculation it is a metal. The spins of Fe are given the atoms' own moments, by Hirshfeld's partitioning, since the DFT code's figure for the moment that turns with each is much smaller, or of the other sign. The magnons depend on that choice, and are rough.", "All of one atom's couplings add up to: Fe +191 meV. In such a sum each counts as positive where it favours this order. The model fades them out between 12 and 24 Å, and each sum is of the faded ones, though the chief couplings are given whole. Pairs that the crystal's symmetry relates have different couplings in this order, which no Heisenberg model on a rigid lattice would give. One cause may be that the order strains the cell, so that the pairs' lengths differ from those listed by up to 0.07 Å. The couplings are therefore averaged for all but the magnons, and then add up to: Fe +137 meV. In the model, parallel spins lie 16 meV per spin above this order, with the structure held.", "In the model this order is stable against every small turn, so no spiral, canting or other order lies lower.", "Couplings that oppose this order cancel 33% of those that favour it. The Monte Carlo's figure is sensitive to errors in that share.", "The magnons are from linear spin-wave theory without anisotropy. The higher magnons would be broadened by the electrons' spin flips.", "The response is on a k-mesh of 1,800 points, with a smearing of 0.1 eV.", "A metal's distant couplings converge slowly. In our test on 142 metals of up to 16 atoms, by the force theorem, a k-mesh 1.5 times as fine, with the couplings faded out by 36 Å, changed the mean-field temperature by a median 1%. It changed those stiffnesses and magnon speeds that we would give as values by a median 3%, and one in ten by over 14%, and it reversed the order's stability against small turns in 9 of the metals.", "The remaining notes are on the crystal's structure and ground state.", "In its magnetic order, a distortion strains the crystal by up to 1.0%, which is averaged out in the structure that is given."]}, "run_times": {"this_property": ["r²SCAN single point (4 atoms, 216 k-points, spin-polarised, light settings): 7 s on 4 vCPUs (AMD EPYC).", "r²SCAN single point with exchange couplings (4 atoms, 1,800 k-points, spin-polarised): 7.7 min on 4 vCPUs (Intel Xeon).", "UppASD, classical Heisenberg Monte Carlo temperature scan with the model's ground state and spin waves (2 spins and 1,798 couplings per cell, supercells of some thousands of spins): 4.9 min on 4 vCPUs (AMD EPYC).", "Together these used 51 vCPU-minutes."]}}